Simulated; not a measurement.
{"title": "A matched pair for the selective deposition of ZrO₂: Zr(NMe₂)₄, with no inhibitor, on Ru(0001) and on SiO₂", "precursor": "Zr(NMe₂)₄ [tetrakis(dimethylamido)zirconium]", "series": ["Selective deposition: Zr(NMe₂)₄ [tetrakis(dimethylamido)zirconium], with no inhibitor, on two surfaces. The first is each member in turn, and the second is amorphous SiO₂ with 4.1 OH per nm²", "Selective deposition: each precursor, with no inhibitor, on two surfaces. The first is bare Ru(0001), and the second is amorphous SiO₂ with 4.1 OH per nm²"], "method": "Plane-wave PAW DFT, on periodic slabs. Learned potentials quenched any glass and proposed the poses and paths, and r²SCAN+rVV10 refined the lowest, so it gives the structures, bond lengths and charges. The other functionals' energies are single points on those structures, with hybrids only where the slab has a gap. A lower pose or path may exist, and only a few sorts of first reaction were searched.", "known_errors": "Such calculations failed our test of whether they predict a measured selectivity. A kinetic rule, which we fixed beforehand, turned their energies into a call of growth on one surface, on the other, or with no selectivity. It was right for 22 of 50 published cases (44%), where always saying “no selectivity” is right for 25. Of the 25 selective cases it got 6 and had 3 backwards, and it called 9 of the other 25 selective. Where all the functionals agreed it was right for 19 of 38. On 24 further cases it got 11, as does that same guess. This tests the slabs, the energies and that rule together, and says nothing of any one energy's accuracy. The simpler comparisons of rates that are given here weren't tested themselves, and neither they nor the methods' agreement should be read as a forecast of whether or where a film grows. Each surface is one small, ideal patch, which is taken to stay as it is. A rate is that of the most reactive site that was found, however scarce, so a face with few such sites can seem as reactive as one with many. Steps, grain boundaries, dirt, later reactions, the precursor's decomposition in the gas and the growth of nuclei are left out, so a ratio of first steps' rates isn't a film's selectivity. This method's transition states missed our check against measurements: r²SCAN+rVV10 put 18 of 19, mostly of small molecules on silicon and metals, lower against the gas than experiments do, and was off by 0.38 eV on average (76% of their mean size, or 3.7 decades in a rate at 250 °C), and rev-vdW-DF2 by 0.30 eV (59%). A second check judged r²SCAN+rVV10's mean errors by pass marks that we fixed beforehand. Its measurements are mostly of small molecules, and its desorptions mostly of weakly bound ones, near 200 K. The 55 free-energy barriers to desorption from metals were 22% off, mostly too high, which passes, but is no better than guessing one value for all (rev-vdW-DF2 was 30% off, mostly too low, and misses). Without Au and Ag r²SCAN+rVV10's error is 32%, which would miss. The 31 on bare oxides and graphite were 18% off, which passes (rev-vdW-DF2 was 29% off, and misses). The 20 prefactors of desorption were 1.5 decades off, mostly too high, which only just passes, but is no better than guessing one value for all. The 16 free-energy barriers to a first reaction on metals were 26% off, mostly too low, which misses (rev-vdW-DF2 was 26% off, mostly too low, and misses). The 14 free-energy barriers to a layer's decomposition on metals were 51% off, mostly too high, which misses, and is no better than guessing one value for all (rev-vdW-DF2 was 50% off, and misses). The worst was four times too high, in a perfect layer that left its fragments no free site, and 3 more layers gave no value. The 10 chances that a precursor reacts at a collision were 4.2 decades off, too high in 8, which misses, and is no better than guessing one value for all (rev-vdW-DF2 was 4.0 decades off, too high in 8, and misses). About half of those references are our estimates from the dose that saturates a face, whereas the calculation is for its best site. The 12 chances that H₂ or CH₄ reacts at a collision with a metal were 1.6 decades off, too high in 12, which passes (rev-vdW-DF2 was 1.0 decades off, too high in 10, and passes). The 43 full layers' densities were 27% off, which misses. On metals the outcome was right for 42 of 43 molecules that react on heating, and 18 of 27 that leave whole, which misses. Another 5 of its slowest cases hadn't ended. No rate was checked for a precursor of Mo, Ru or Hf, on a native oxide, or for any precursor on a layer. The SiO₂ slab isn't in its lowest form. The values here count from the slab as it was prepared, unless they say otherwise.", "definitions": "Energies are electronic ones, in eV, with no zero-point term. A binding energy, a top and a reaction energy count from the surface and the molecule apart, and are negative where they lie lower. A reaction's top is its highest saddle, or what stands in for one, and its products may lie higher still. Its barrier is that top above the whole molecule's bound state, as it's given. No barrier was searched between that state and the gas or a path's start, so the desorption barrier is taken as the binding's size. A reaction's values are those of the site where its path was followed, and its product may lie lower at another. A table of the fastest reaction's rates takes each method's own fastest at each temperature. A star marks what is bound to the surface, and ·H a molecule or ligand that has taken up a hydrogen.", "rates": {"about": "Rates are by transition-state theory, from each named method's energies on r²SCAN+rVV10's structures, with a value for each temperature. The spread is the range of the methods' logarithms. rev-vdW-DF2 and optB88-vdW are close kin, so their agreement shows little. Gases are ideal, with their translation, rigid rotation, symmetry number and spin. Calculated vibrations are r²SCAN+rVV10's harmonic ones, of the whole molecule and of the surface's light atoms that it engages. A small imaginary one counts as real, and any under 50 cm⁻¹ is raised to that. Estimated vibrations come from a rule of ours, which turns a gas's rigid motions into soft vibrations and is fitted to calculated ones, so their prefactors are only typical ones. On 919 calculated states, most of them outside that fit, it misses the free energy's thermal part by 12% on average (about 13-fold in a rate at 280 °C), and by far more with bulky ligands, so it's shifted to match a like calculated state where there is one. Every site is taken to cover 0.2 nm², to match the calculated one, to ignore its neighbours and to trap each molecule that strikes it while it's empty. Desorption follows from that by detailed balance. “At once” marks a constant over kT/h, about 10¹³ s⁻¹, where this theory fails and no spread is given. A reaction's rate is how fast an unreacted site is converted for good, if that were its only reaction. A product can fall back until its by-product leaves, or until a further step uses it up, which is assumed to take a second. Only the time that a site spends unreacted is counted, so a rate can exceed that step's. A reaction with no barrier, whose product lies below the bound molecule, is taken straight from the gas, with no wait as that molecule, so its rate is an upper limit. An H atom that splits off an arriving molecule on a metal is assumed not to return. The rate includes the wait for a molecule, so it can't exceed the collisions, and methods that all reach that limit may still differ on the barrier. Tunnelling, other conformers and a weakly bound molecule's free gliding are left out, so the spread isn't the whole error. These are single steps on an ideal face, and not rates of growth.", "celsius": [150, 250, 350], "pressures_Pa": {"precursor": 10}}, "surfaces": {"Ru(0001)": {"is": "bare Ru(0001)", "work_function_eV": {"r²SCAN+rVV10": 5.15}}, "SiO₂": {"is": "amorphous SiO₂ with 4.1 OH per nm²", "note": "This is one patch of 1.5 nm² of one glass, whose sites differ from each other and from other patches'. It has strained small rings, and hollows about 5 Å deep.", "slab's_band_edges_from_the_vacuum_eV": {"r²SCAN+rVV10": {"highest_filled": -8.15, "lowest_empty": -1.93}, "HSE06-D3(BJ)": {"highest_filled": -9.09, "lowest_empty": -1.75}}}}, "precursor_on_the_clean_surfaces": {"Ru(0001)": {"cell": "1.01 nm², 64 atoms before the gas, 3×3 k-points and 510 eV", "doubts": ["Some of these results are doubtful; see the notes after them."], "whole_molecule": {"held_by": "3 bonds between its Zr and the face's Ru and 3 bonds between its N and the face's Ru", "shortest_distances_Å": {"its Zr to the face's Ru": 2.85, "its N to the face's Ru": 2.22}, "its_most_stretched_bond": "Zr–N, by 5%", "bader_charge_of_the_bound_molecule_e": -0.02, "binding_energy_eV": {"r²SCAN+rVV10": -4.11, "rev-vdW-DF2": -3.35, "optB88-vdW": -3.33, "spread": "0.78 eV (19%)"}, "vibrations": "calculated", "desorption": {"log10_prefactor_per_second_at_250_C": 23.8, "log10_rate_constant_per_second": {"r²SCAN+rVV10": [-25.0, -15.6, -9.3], "rev-vdW-DF2": [-16.1, -8.4, -3.3], "optB88-vdW": [-15.7, -8.2, -3.0], "spread": [9.3, 7.4, 6.3]}}}, "fastest_reaction_by_r²SCAN+rVV10_at_250_C": {"equation": "Zr(NMe₂)₄ → C₈H₂₃N₄Zr* + H*, by C–H scission", "doubts": ["Some of these results are doubtful; see the notes after them."], "sort": "scission of one of its C–H bonds", "lengths_at_its_top_Å": {"C–H, parting": 1.52}, "bader_charge_of_the_gas's_atoms_at_its_end_e": -0.51, "barrier_eV": {"r²SCAN+rVV10": 0.42, "rev-vdW-DF2": 0.39, "optB88-vdW": 0.48, "spread": "0.09 eV (21%)"}, "top_eV": {"r²SCAN+rVV10": -3.69, "rev-vdW-DF2": -2.96, "optB88-vdW": -2.85, "spread": "0.84 eV (23%)"}, "reaction_energy_eV": {"r²SCAN+rVV10": -4.61, "rev-vdW-DF2": -3.81, "optB88-vdW": -3.66, "spread": "0.95 eV (21%)"}, "vibrations": "calculated", "log10_prefactor_per_second_at_250_C": 13.2, "notes_on_the_results": {"doubts": ["On its path the molecule comes near its periodic image, so the values include that contact."]}}, "log10_rate_of_the_fastest_reaction_per_site_per_second": {"r²SCAN+rVV10": [4.2, 4.1, 4.1], "rev-vdW-DF2": [4.2, 4.1, 4.1], "optB88-vdW": [4.2, 4.1, 4.1], "spread": [0.0, 0.0, 0.0]}, "other_reactions": [{"equation": "Zr(NMe₂)₄ → Zr(NMe₂)₃* + NMe₂*", "doubts": ["Some of these results are doubtful; see the notes after them."], "r²SCAN+rVV10": {"top_eV": -3.35, "reaction_energy_eV": -4.07}, "notes_on_the_results": {"doubts": ["At 250 °C its product mostly falls back.", "On its path the molecule comes near its periodic image, so the values include that contact."]}}], "notes_on_the_results": {"doubts": ["The bound molecule comes within 2.8 Å of its periodic image, so its energy includes that contact."]}}}, "comparison": {"about": "These are calculated steps on ideal slabs, and no forecast of whether or where a film grows, even where the methods agree. A rule that we built on such steps called 22 of 50 published cases of selective deposition rightly (44%), where always saying “no selectivity” gets 25. What follows comes from the same states as the rates above. The precursor's uptake is how often an empty site gains it for at least a second. Where the bound molecule stays that long, every collision is assumed to count, less any that a calculated saddle before that state turns back. Otherwise it's the collisions times the chance of its likeliest reaction that leaves its central atom there. It has a range where a product can fall back or carry that atom off, or where the whole molecule, if it ignored its neighbours, would fill most sites but leaves within a second, as the further step that uses that state up takes a second or no time. Where r²SCAN+rVV10 has a by-product leave within that second, its calculated exit is the further step, and gives no range.", "log10_of_the_precursor's_uptake_on_Ru(0001)_over_that_on_SiO₂": {"r²SCAN+rVV10": [0.0, 0.0, 0.0], "rev-vdW-DF2": [0.0, 0.0, 0.0], "optB88-vdW": [0.0, 0.0, 0.0], "spread": [0.0, 0.0, 0.0]}, "at_250_C": "By r²SCAN+rVV10, on Ru(0001) the precursor binds by 4.1 eV and stays, and is assumed to be taken up at every collision, which is an upper limit, as any barrier on its way in is left out. On SiO₂ the precursor is taken up by reacting (O–H* + Zr(NMe₂)₄ → O–Zr(NMe₂)₃* + HNMe₂, with further changes of bonds), at about 10^4 s⁻¹. On SiO₂ DFT didn't search for a barrier on the way to that path's start, so the rate may be too high. Its calculated uptake is within tenfold on the two by all 3 methods. It's over 1 s⁻¹ on both by all 3 methods."}, "run_times": {"about": "Measured hours of all the calculations that this pair draws on, most of which other records share. A card is a GPU.", "programs": ["dft", "dft", "PET-MAD-S 1.6.0", "simple-dftd3 1.7"], "r²SCAN+rVV10": {"core_hours": 527.17}, "rev-vdW-DF2": {"core_hours": 24.8}, "optB88-vdW": {"core_hours": 20.86}, "HSE06-D3(BJ)": {"core_hours": 6.29}, "ωB97M-V": {"core_hours": 11.18, "card_hours": 0.01}, "searches, and other runs": {"core_hours": 112.96, "card_hours": 0.06}}}